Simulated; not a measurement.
{"formula": "CuGa5Se8", "space_group": "P-42m", "property": "relaxed structure and formation energy", "method": {"name": "r²SCAN", "program": "dft", "known_error": "On compounds other than oxides and halides in our tests, it missed measured formation enthalpies by 0.06 eV per atom and volumes by 1.6% on average. Its competing phases and elements may have used any of our builds. Put on one zero, their energies agreed within 0.13 meV per atom in nine of ten, but about one magnetic run in fifty ended in another state."}, "notes": ["A learned potential took the relaxation's first steps, and DFT finished it. No distortion of lower symmetry was looked for, except any that an order of spins or orbitals brings, so the crystal may be unstable against one.", "The hull is built from a list of measured and predicted phases of these elements, in the same method. Most of those were relaxed by a learned potential and then loosely by DFT, which in a few left the potential's cell as it was.", "In our tests the cohesive energies of 22 transition metals missed by 0.4 eV per atom on average, and a compound carries its elements' errors in proportion.", "A label such as Ga1 counts that element's sites, in the structure's order.", "The formation energy is relative to fcc Cu, α-Ga and trigonal Se.", "The relaxed crystal is itself among the listed phases, one from the Materials Project.", "r²SCAN puts Cu's and Ag's filled d levels too high, so such a compound's gap is typically 0.6 to 1.1 eV too narrow, and can close."], "structure": {"cell": {"a": 5.467, "c": 11.195}, "sites": [["Cu", "1a", 0, 0, 0], ["Ga", "1b", 0.5, 0.5, 0.5], ["Ga", "4m", 0, 0.5, 0.2455], ["Se", "4n", 0.2351, 0.2351, 0.3837], ["Se", "4n", 0.2592, 0.2592, 0.8802]], "relaxed_in": "r²SCAN", "before_relaxation": {"source": "a calculated one from the Materials Project", "space_group": "P-42m", "cell": {"a": 5.474, "c": 11.195}, "sites": [["Cu", "1a", 0, 0, 0], ["Ga", "1b", 0.5, 0.5, 0.5], ["Ga", "4m", 0, 0.5, 0.2451], ["Se", "4n", 0.2355, 0.2355, 0.3832], ["Se", "4n", 0.2589, 0.2589, 0.8805]]}}, "values": {"formation_energy_eV_per_atom": -0.665, "energy_above_hull_meV_per_atom": 2, "cohesive_energy_eV_per_atom": 3.4, "band_gap_eV": 0.8, "gap_is_direct": false, "least_direct_gap_eV": 0.92, "density_g_per_cm3": 5.18, "volume_Å3_per_atom": 23.9, "magnetic_order": "none", "dimensions_of_bonding": 3, "is_polar": false, "nearest_neighbours_Å": {"Ga–Se": 2.39, "Cu–Se": 2.41}, "neighbours": {"Cu": "4 Se at 2.41 Å [CuSe₄ tetrahedron]", "Ga1": "4 Se at 2.43 Å [GaSe₄ tetrahedron, angles 107 to 115°]", "Ga2": "4 Se (2 at 2.39 and 2 at 2.48 Å) [GaSe₄ tetrahedron, angles 103 to 112°]", "Se1": "3 Ga (1 at 2.43 and 2 at 2.48 Å)", "Se2": "2 Ga at 2.39 Å and 1 Cu at 2.41 Å"}, "shortest_distances_of_other_pairs_Å": {"Ga–Ga": 3.87, "Cu–Ga": 3.88}, "lowest_mixture_of_other_formulas": [{"formula": "Ga2Se3", "space_group": "Cc", "share_of_atoms": 0.714, "formation_energy_eV_per_atom": -0.704, "structure_is_from": "the Materials Project"}, {"formula": "CuGaSe2", "space_group": "I-42d", "share_of_atoms": 0.286, "formation_energy_eV_per_atom": -0.575, "structure_is_from": "the Materials Project"}], "energy_above_that_mixture_meV_per_atom": 2}, "notes_on_the_results": {"notes": ["Through its 4 Se, Cu shares corners with 8 Ga. Through its 4 Se, Ga1 shares corners with 8 Ga (Ga–Se–Ga 107°). Through its 4 Se, Ga2 shares corners with 2 Cu and 6 Ga (Ga–Se–Ga 102 to 108°).", "Learned potentials relaxed some other structures of this formula and put them higher, and DFT didn't calculate them. The nearest is in space group F-43m, and is estimated to lie about 135 meV per atom higher.", "No moments survive from a start with parallel spins.", "The band gap is indirect, from A to Γ. The least direct gap lies at Γ."]}, "run_times": {"relaxation_and_ground_state": ["The learned potential PET-MAD, first guess at the structure, which DFT may not use (14 atoms): 10 s on 4 vCPUs (Intel Xeon).", "r²SCAN single point, 2 runs (14 atoms): 17 s (128 k-points) and 21 s (32 k-points, spin-polarised) on 4 vCPUs.", "r²SCAN relaxation (14 atoms, 64 k-points, 5 steps): 31 s on 4 vCPUs (Intel Xeon Platinum 8488C).", "r²SCAN single point with band energies, 2 runs (14 atoms, 64 k-points): 25 s (bands at 23 k-points) and 41 s (bands at 63 k-points) on 4 vCPUs (AMD EPYC).", "Together these used 9.7 vCPU-minutes."]}}